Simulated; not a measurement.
{"formula": "La3MnO6", "space_group": "Cmc2_1", "property": "dielectric response", "method": {"name": "r²SCAN+U (U = 1.7 eV on Mn) finite displacements for the vibrations and the Born charges, by forces and Berry phases, and HSE06 perturbation theory for the electronic permittivity, at 0 K, in its magnetic order", "program": "dft", "known_error": "In our tests of this method on magnetic insulators in which HSE06 gave a value, most of them with a U, the electronic permittivity was typically 5% from the measured one (12 crystals, whose mean errors reached 10%), and the static one typically 7% (15, many measured at room temperature, whose mean errors reached 21%)."}, "notes": ["Perturbation theory here doesn't take r²SCAN with spin, so the electronic permittivity is HSE06's, on the same structure.", "The indices and the reflectance, at normal incidence, hold well below the gap and above the vibrations, and the polarisability is by Clausius and Mossotti's relation. A single permittivity is a mean over directions, and the single index and the reflectance follow from the mean electronic permittivity. The principal indices are listed lowest first, and the birefringence is their spread.", "Tensors have x along a and y in the plane of a and b, and a Born tensor is that of the atom at its site's listed position, with a row for each direction of the field. An element's sites are numbered in the structure's order.", "The listed frequencies are harmonic, at Γ and transverse, with each degenerate set given once. Stability away from Γ wasn't calculated.", "The static permittivity is for a cell that keeps its shape, so it leaves out any part from a piezoelectric strain.", "The remaining notes are on the crystal's structure and ground state.", "In our tests on oxides, the gap in r²SCAN with a U missed measured ones by 0.5 eV on average, and was about as often too wide as too narrow.", "r²SCAN+U can choose the wrong magnetic order, or give one to a crystal that really has none."], "caution": "Some of these results are doubtful; see the notes after them.", "structure": {"cell": {"a": 9.507, "b": 11.722, "c": 5.722}, "sites": [["La", "4a", 0, 0.1054, 0], ["La", "8b", 0.199, 0.3882, 0.0379], ["Mn", "4a", 0, 0.3223, 0.5704], ["O", "4a", 0, 0.2832, 0.2483], ["O", "4a", 0, 0.4515, 0.7546], ["O", "8b", 0.1543, 0.2472, 0.7309], ["O", "8b", 0.1572, 0.0102, 0.2717]], "relaxed_in": "r²SCAN+U (U = 1.7 eV on Mn)", "starting_structure": "a calculated one from the Open Quantum Materials Database"}, "values": {"static_permittivity": 23.1, "electronic_permittivity": 4.14, "ionic_permittivity": 19.0, "refractive_index": 2.03, "principal_refractive_indices": [2.015, 2.021, 2.067], "birefringence": 0.051, "reflectance_below_the_gap": 0.116, "electronic_polarisability_Å3_per_formula_unit": 19.5, "static_permittivity_tensor": [[32.0, 0, 0], [0, 17.5, 0], [0, 0, 19.8]], "electronic_permittivity_tensor": [[4.06, 0, 0], [0, 4.08, 0], [0, 0, 4.27]], "born_charges_e": [{"site": "La1", "mean": 4.01, "tensor": [[3.59, 0, 0], [0, 4.19, -0.07], [0, 0.14, 4.24]]}, {"site": "La2", "mean": 4.2, "tensor": [[4.33, 0.53, 0.71], [0.29, 4.03, -0.02], [0.34, -0.15, 4.23]]}, {"site": "Mn", "mean": 3.01, "tensor": [[3.05, 0, 0], [0, 2.45, 0.2], [0, 0.26, 3.52]]}, {"site": "O1", "mean": -2.65, "tensor": [[-2.12, 0, 0], [0, -2.21, -0.63], [0, -0.25, -3.62]]}, {"site": "O2", "mean": -2.26, "tensor": [[-2.05, 0, 0], [0, -2.46, -0.25], [0, -0.43, -2.28]]}, {"site": "O3", "mean": -2.57, "tensor": [[-2.89, 0.76, -0.34], [0.53, -2.53, -0.22], [0.01, -0.22, -2.3]]}, {"site": "O4", "mean": -2.67, "tensor": [[-2.67, -0.12, -0.1], [-0.1, -2.49, -0.16], [-0.05, -0.15, -2.87]]}], "infrared_active_frequencies_cm-1": [56, 95, 96, 100, 106, 121, 123, 138, 149, 150, 169, 177, 180, 183, 191, 206, 207, 224, 245, 250, 252, 257, 266, 272, 274, 279, 285, 294, 328, 331, 339, 350, 373, 375, 465, 465, 480, 506, 511, 542, 565, 570, 590, 607], "permittivity_that_each_adds": [2.68, 0.04, 0.01, 0.22, 0.41, 0.0, 0.09, 0.59, 1.84, 0.44, 1.5, 0.17, 2.78, 0.95, 0.04, 0.05, 0.56, 0.0, 0.15, 0.08, 0.21, 0.11, 0.07, 0.81, 1.43, 1.05, 0.44, 0.39, 0.28, 0.0, 0.23, 0.02, 0.37, 0.19, 0.13, 0.11, 0.02, 0.06, 0.1, 0.16, 0.02, 0.09, 0.03, 0.0], "other_optical_frequencies_cm-1": [61, 96, 114, 131, 167, 174, 236, 255, 291, 301, 363, 408, 512], "highest_polar_longitudinal_frequency_cm-1": 656}, "ground_state": {"method": "r²SCAN+U", "program": "dft", "energy_above_hull_meV_per_atom": 84, "magnetic_order": "ferromagnetic", "kind_of_order_is_decided_in_this_method": false}, "notes_on_the_results": {"notes": ["Of the 19.0 that the ions add to the mean permittivity, 2.78 comes from the vibration at 180 cm⁻¹ (kinetic energy 56% O and 43% La), 2.68 from that at 56 cm⁻¹ (78% La and 13% Mn) and 1.84 from that at 149 cm⁻¹ (46% La, 43% O and 11% Mn). The polar vibrations' mean frequency, weighted by what each adds and taken over inverse squares, is 120 cm⁻¹.", "The lowest optical vibration's kinetic energy is 78% La and 13% Mn, and the highest one's 92% O.", "Where the gap without exact exchange is narrow or closed, as it is here, HSE06's electronic permittivity can be far off.", "For comparison, the crystal was relaxed again and calculated wholly in PBEsol, with a U of 3.9 eV on Mn. Its volume there is 2.4% smaller. Its gap on the k-mesh is then 0.79 eV. That gives a mean electronic permittivity of 5.22 and a static one of 21.6, with the lowest vibration at 71 cm⁻¹. That relaxation, and any run in PBEsol with phonons or Berry phases, count in this record's times, but not in its values.", "The remaining notes are on the crystal's structure and ground state.", "The magnetic order is undecided, since the lowest states are too close to rank with confidence.", "The gap depends on the order: in r²SCAN+U and on the same k-points, another state, with opposed spins and no net moment, has a gap that is 0.15 eV wider."]}, "run_times": {"this_property": ["r²SCAN+U finite-difference Γ-point phonons with their ground state (20 atoms, 80 k-points, spin-polarised): 6.0 min on 16 vCPUs (AMD EPYC).", "r²SCAN+U single point with Berry-phase polarisation, 35 runs (20 atoms, 175 k-points, spin-polarised): 24 s to 3.6 min each on 16 vCPUs, summing to 52 min.", "HSE06 single point (20 atoms, 32 k-points, spin-polarised): 6.2 min on 16 vCPUs (Intel Xeon).", "HSE06 DFPT permittivity and Born charges with their ground state (20 atoms, 32 k-points, further k-points of its own for the field's response, spin-polarised): 5.1 min on 32 vCPUs (AMD EPYC).", "PBEsol+U single point, 6 runs (20 atoms, spin-polarised): from 13 s (16 k-points, light settings) to 85 s (128 k-points) on 4 vCPUs (Intel Xeon), summing to 4.2 min.", "PBEsol+U search for the lowest filling of the orbitals, 2 runs (20 atoms, 8 k-points, spin-polarised, light settings): 14 to 18 s each on 4 vCPUs (Intel Xeon).", "PBEsol+U relaxation (20 atoms, 54 k-points, spin-polarised, 7 steps): 14 s on 16 vCPUs (AMD EPYC).", "PBEsol+U single point with band energies, 2 runs (20 atoms, 120 k-points, spin-polarised): 52 s (bands at 27 k-points) and 93 s (bands at 94 k-points) on 16 vCPUs (Intel Xeon).", "PBEsol+U DFPT Γ-point phonons, permittivity and Born charges with their ground state (20 atoms, 90 k-points, further k-points of its own for the field's response, spin-polarised): 6.4 min on 16 vCPUs (Intel Xeon).", "Together these used 23 vCPU-hours."]}}